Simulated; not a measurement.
{"material": "Cmcm ZrGe₂(010) on Pm-3m HoMg(100)", "family": "joints between two conductors", "design": {"substrate": "HoMg", "film": "ZrGe2", "fit": 1}, "method": "One abrupt interface between two stoichiometric slabs in vacuum, at 0 K, with the film strained to the substrate. Each crystal was relaxed beforehand in r²SCAN+rVV10 in VASP. The learned potential PET-MAD ranked its faces and endings, and with D3 chose the arrangement, and but for a ferromagnet set the film's thinning and inner displacements and each slab's far face, which DFT holds as they are. r²SCAN+rVV10 in our DFT code (PAW, 480 eV, dipole correction) relaxed up to 6 Å on each side of the interface, and the same atoms of each slab alone, for up to three pairs of endings. The values are those of the pair with the highest work of separation less what its two cuts cost in the potential.", "check_against_measurements": {"summary": "The works were compared with published values for 30 pairs. The 6 pairs of solid elements, whose values rest on estimated surface energies, were 0.27 J/m² off (root mean square), but the 24 of a metal on a carbide, nitride or boride, mostly measured as liquid drops and then raised by 28% (the median by which the solid metals' calculated surface energies exceed their liquids' measured surface tensions), were 1.3 J/m² too high on average, and their differences hardly beat predicting none (1.15 against 1.26 J/m²). The work functions of 41 faces, nearly all of elements, were 0.31 eV off, and 0.11 eV too low on average. Works between other compounds, and the distance, are unchecked. About a fifth of the library was added after this comparison: most of its magnets, ordered alloys and semimetals, every crystal of over 24 atoms, and those with Pr, Nd or a noble gas.", "properties": {"work of separation": {"bar": "missed, with an error in a change of 1.18 J/m², against a bar of 0.45 and 1.44 for predicting no change", "least_change_taken_as_resolved": "1.45 J/m²"}, "contact potential": {"bar": "missed, with an error in a change of 0.41 eV, against a bar of 0.30 and 0.82 for predicting no change", "least_change_taken_as_resolved": "0.45 eV"}}}, "known_limit": "Where our DFT code holds a lanthanide's 4f shell in the core, it uses pslibrary's PAW files with an added f projector. That projector was set by agreement with VASP, so a repeat in VASP isn't wholly independent. Where a line on other endings gives only their values, their warnings weren't printed. Such an ending may have a field, charge in its bands, next to no gap or rearranged atoms, as about half of those in a test of junctions did.", "warnings": ["The 4f electrons of Ho are held in the core, as for a trivalent atom.", "Nothing tests whether the two crystals would react, or whether this interface could be grown. Other faces, endings or oxygen contents can give very different values."], "substrate": {"formula": "HoMg", "space_group": "Pm-3m", "lattice_lengths_A": [3.764, 3.764, 3.764], "face": "(100)", "cells_in_the_ending": 1, "outer_planes_before_relaxing": "Ho, Mg at 1.9 Å", "bare_work_function_eV": 3.02}, "film": {"formula": "ZrGe2", "space_group": "Cmcm", "lattice_lengths_A": [3.81, 15.131, 3.762], "face": "(010)", "cells_in_the_ending": 1, "outer_planes_before_relaxing": "Ge₂, Zr at 2.2 Å, Ge at 2.9 Å", "bare_work_function_eV": 5.28}, "fit": "1 cell of ZrGe₂(010) on 1 of HoMg(100), with [100] along [010], in 14.2 Å² and 20 atoms; the film is strained by +0.0% and −1.2% in the plane and +0.6% along its normal", "values": {"work_of_separation_J_per_m2": 3.68, "shortest_distance_across_A": 2.95, "contact_potential_eV": 2.26}, "standard_errors": {}, "definitions": {"work_of_separation_J_per_m2": "The energy to part the interface into two relaxed slabs, with the film still strained.", "shortest_distance_across_A": "The shortest distance between an atom of the substrate and one of the film.", "contact_potential_eV": "The film's work function less the substrate's, on the bare faces that join."}, "search": ["the learned potential PET-MAD, with D3's dispersion, relaxed 48 placings of 6 pairs of endings, and has a work of separation of 3.48 J/m² for this one", "HoMg ends, before relaxing and in one cell of its face, in Ho, Mg at 1.9 Å", "ZrGe₂ ends, before relaxing and in one cell of its face, in Ge₂, Zr at 2.2 Å, Ge at 2.9 Å", "the potential has no spin, and was given Y in place of Ho"], "other_endings": ["in the same DFT with ZrGe₂ ending in Ge, Zr at 0.7 Å, Ge₂ at 2.9 Å, which ranks 0.61 J/m² behind: contact potential +1.28 eV and work of separation 3.06 J/m²", "in the same DFT with ZrGe₂ ending in Zr, Ge at 0.7 Å, Ge at 2.5 Å, which ranks 0.77 J/m² behind: contact potential +0.69 eV and work of separation 2.91 J/m²"], "bonding": "shortest distance across 2.95 Å (Ge–Ho, the film's atom first); contacts within 1.17 times their covalent radii and 0.7 Å of both atoms' shortest: Ge–Ho 28.2 per nm² at 2.95–2.97 Å", "structure": {"cell_A": [[3.764, 0.0, 0.0], [0.0, 3.764, 0.0], [0.0, 0.0, 43.2]], "symbols": "Mg Ho Mg Ho Mg Ho Mg Ho Zr Ge Ge Zr Ge Ge Zr Ge Ge Zr Ge Ge", "substrate_atoms": 8, "positions_from_the_learned_potential_A": [[1.88, 1.88, 7.32], [3.76, 3.76, 9.3], [1.88, 1.88, 11.22], [0.0, 0.0, 13.12], [1.88, 1.88, 15.0], [3.76, 0.0, 16.9], [1.88, 1.89, 18.81], [3.76, 0.01, 20.85], [3.76, 0.01, 35.79], [1.88, 1.89, 35.88], [1.88, 0.01, 33.76], [3.76, 1.89, 32.95], [1.88, 1.89, 30.78], [3.76, 0.01, 30.78], [1.88, 0.01, 28.59], [3.76, 1.89, 27.85], [3.76, 0.01, 26.1], [1.88, 1.89, 25.38], [3.76, 1.89, 23.16], [1.88, 0.01, 23.16]], "relaxed_positions_A": [[1.88, 1.88, 7.32], [3.76, 3.76, 9.3], [1.88, 1.88, 11.22], [0.0, 0.0, 13.12], [1.88, 1.88, 15.0], [3.76, 0.0, 16.88], [1.88, 1.88, 18.76], [3.76, 0.0, 20.75], [3.76, 0.0, 35.66], [1.88, 1.88, 35.74], [1.88, 0.0, 33.62], [3.76, 1.89, 32.81], [1.88, 1.89, 30.65], [3.76, 0.0, 30.65], [1.88, 0.01, 28.46], [3.76, 1.89, 27.72], [3.76, 0.01, 25.96], [1.88, 1.89, 25.28], [3.76, 1.89, 23.04], [1.88, 0.01, 23.02]], "largest_force_eV_per_A": 0.024}, "run_times": ["structure search with the learned potential PET-MAD and D3 (20 atoms): 82 s on 16 vCPUs (AMD EPYC).", "r²SCAN+rVV10 relaxation of a slab in our DFT code, 7 runs (8 to 20 atoms): 16 to 121 s each on 16 vCPUs (AMD EPYC, Intel Xeon).", "r²SCAN+rVV10 single point of a slab in our DFT code, 7 runs (8 to 20 atoms): 17 to 64 s each on 16 vCPUs (AMD EPYC, Intel Xeon)."]}